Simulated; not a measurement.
{"series": "Loss of X from Hf(NEtMe)X3 as a radical, in the gas", "what_changes": "the ligand X", "about": "These values are gathered from the members' own records, and the series may have further members that aren't given here. A pair of members is compared in the methods that have both. The methods disagree on it if two put it in opposite orders, each by more than any stated margin, and it's otherwise too close to tell if one is within that margin. Signs are counted likewise. A percentage is null where the mean size is within the margin. Agreement between methods doesn't show that they're right.", "quantities": [{"quantity": "the reaction's enthalpy at 298 K, in kJ/mol", "methods_and_checks": ["Single points, in Gaussian bases, on PBE0-D3(BJ) structures, with shared vibrational and spin–orbit terms. CCSD(T) is in a triple-zeta basis, with MP2's correction to quadruple zeta. A member may never have been made. The check that follows covers only the members that are marked as within it. On 30 measured transition metals' bond enthalpies (nearly all to F, Cl or methyl, and none of them to Zr or Hf), ωB97M-V is off by a mean of 18 kJ/mol (4.8%), and passes the marks that were set beforehand."], "members": [{"member": "HfCl3(NEtMe) (X = Cl)", "ωB97M-V": 515.6, "PBE0-D3(BJ)": 508.6, "r²SCAN-D4": 512.8, "ωB97M(2)": 513.6, "CCSD(T)": 511.8}, {"member": "Hf(NMe2)3(NEtMe) (X = NMe2, dimethylamido)", "ωB97M-V": 399.3, "PBE0-D3(BJ)": 377.8, "r²SCAN-D4": 366.8, "ωB97M(2)": 402.7}, {"member": "Hf(NEtMe)(OMe)3 (X = OMe, methoxo)", "ωB97M-V": 484.6, "PBE0-D3(BJ)": 463.1, "r²SCAN-D4": 459.2, "ωB97M(2)": 486.8, "CCSD(T)": 496.7}], "agreement": {"margin": 4.0, "all methods": {"on_each_member's_sign": {"agree": 3, "disagree": 0}, "on_each_pair's_order": {"agree": 3, "disagree": 0}}, "PBE0-D3(BJ) against ωB97M-V": {"on_each_member's_sign": {"agree": 3, "disagree": 0}, "on_each_pair's_order": {"agree": 3, "disagree": 0}, "mean_difference": -16.7, "mean_absolute_difference_as_percent_of_the_mean_size": 3.6, "mean_absolute_difference_in_changes_between_members_as_percent_of_their_mean_size": 12.5}, "r²SCAN-D4 against ωB97M-V": {"on_each_member's_sign": {"agree": 3, "disagree": 0}, "on_each_pair's_order": {"agree": 3, "disagree": 0}, "mean_difference": -20.2, "mean_absolute_difference_as_percent_of_the_mean_size": 4.3, "mean_absolute_difference_in_changes_between_members_as_percent_of_their_mean_size": 25.5}, "ωB97M(2) against ωB97M-V": {"on_each_member's_sign": {"agree": 3, "disagree": 0}, "on_each_pair's_order": {"agree": 3, "disagree": 0}, "mean_difference": 1.2, "mean_absolute_difference_as_percent_of_the_mean_size": 0.5, "mean_absolute_difference_in_changes_between_members_as_percent_of_their_mean_size": 4.6}, "CCSD(T) against ωB97M-V": {"on_each_member's_sign": {"agree": 2, "disagree": 0}, "on_each_pair's_order": {"agree": 1, "disagree": 0}, "mean_difference": 4.15, "mean_absolute_difference_as_percent_of_the_mean_size": 1.6, "mean_absolute_difference_in_changes_between_members_as_percent_of_their_mean_size": 51.3}}}, {"quantity": "the length of the bond that breaks, in Å", "methods_and_checks": ["Relaxed in PBE0-D3(BJ), in the DFT code. On 33 measured gas-phase bond lengths, PBE0-D3(BJ) is off by a mean of 0.009 Å (0.5%), and passes the marks that were set beforehand."], "members": [{"member": "HfCl3(NEtMe) (X = Cl)", "PBE0-D3(BJ)": 2.336}, {"member": "Hf(NMe2)3(NEtMe) (X = NMe2, dimethylamido)", "PBE0-D3(BJ)": 2.042}, {"member": "Hf(NEtMe)(OMe)3 (X = OMe, methoxo)", "PBE0-D3(BJ)": 1.92}]}]}